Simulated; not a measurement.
{"formula": "BaNiS2", "space_group": "P4/nmm", "property": "magnetic ground state among collinear orders", "method": {"name": "r²SCAN", "program": "dft", "known_error": "On metals of V to Ni other than oxides and halides in our tests, it told rightly whether a magnet has a net moment or is an antiferromagnet in 82 of 96, made strong magnets' net moments 14% too large on average, and gave moments to 13 of 22 that have no magnetic order."}, "notes": ["The moments are spins alone, and a site's is that within a sphere whose radius is about 0.4 of its atom's shortest bond.", "A label such as S2 counts that element's sites, in the structure's order.", "Without a U, r²SCAN can turn an insulating sulfide or selenide with moments into a metal, as r²SCAN did GaV₄S₈ in our tests, though most such metals had no gap in HSE06 either.", "r²SCAN can give a metal moments that are too large, or that the real one lacks, and can choose the wrong order."], "caution": "Some of these results are doubtful; see the notes after them.", "values": {"magnetic_order": "antiferromagnetic", "kind_of_order_is_decided_in_this_method": true, "net_moment_μB_per_formula_unit": 0.0, "site_moments_μB": {"Ni": [1.09, -1.09], "S2": [0.06, -0.06]}, "list_of_orders": [{"order": "the ground state's order (spins opposed in half of the Ni–Ni pairs at 3.48 Å, all at 4.49 Å and half at 8.11 Å)", "energy_meV_per_magnetic_atom": -45}, {"order": "spins opposed in all of the Ni–Ni pairs at 3.48 Å, none at 4.49 Å and all at 8.11 Å", "energy_meV_per_magnetic_atom": -27}, {"order": "spins opposed in half of the Ni–Ni pairs at 3.48 Å, half at 4.49 Å and half at 8.11 Å", "energy_meV_per_magnetic_atom": -13.7}, {"order": "spins opposed in all of the Ni–Ni pairs at 3.48 Å, none at 4.49 Å and none at 8.11 Å", "energy_meV_per_magnetic_atom": -12.9}, {"order": "parallel spins", "energy_meV_per_magnetic_atom": 0}]}, "structure": {"origin_choice": 2, "cell": {"a": 4.489, "c": 8.888}, "sites": [["Ba", "2c", 0.25, 0.25, 0.3044], ["Ni", "2c", 0.25, 0.25, 0.9168], ["S", "2a", 0.75, 0.25, 0], ["S", "2c", 0.25, 0.25, 0.6578]], "relaxed_in": "r²SCAN", "starting_structure": "a measured one from the Crystallography Open Database"}, "measured": ["Measurements find no magnetic order, down to 2 K, by magnetisation measurements, on a powder (Schueller et al., Physical Review Materials, 2020)."], "ground_state": {"method": "r²SCAN", "program": "dft", "energy_above_hull_meV_per_atom": 22}, "notes_on_the_results": {"notes": ["By their coarse meshes of k-points, the list's energies can be several meV off.", "Spins are opposed in half of the Ni–Ni pairs at 3.50 Å and in all at 4.49 Å. The spins form alternating (110) layers, 3.2 Å apart. The pairs that S bridges at over 140° are Ni–S–Ni at 4.49 Å (144°), all opposed.", "This is the lowest state found from seven collinear starts. The list's distances and energies, per Ni, are from rougher runs with fewer k-points, on the structure relaxed from parallel spins. With the two compared states relaxed and with the full k-points, this state lies 48 meV per Ni below parallel spins. The list leaves out further states, from +3.4 up.", "In its magnetic order, a distortion strains the crystal by up to 0.3%, which is averaged out in the structure that is given."]}}